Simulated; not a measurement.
{"formula": "Sc2NiGa8", "space_group": "P4/mmm", "property": "optical response and colour of a metal", "method": {"name": "r²SCAN", "program": "dft", "known_error": "In our tests on 21 metals, its reflectance near 633 nm missed the measured one by 4 percentage points in the median, but by 19 to 28 in copper, TiN and AuAl₂, and in an earlier test by 38 in VN."}, "notes": ["The spectrum is that of independent particles, without local fields or spin–orbit coupling. The free electrons' damping isn't calculated, but taken as 0.1 eV. The transitions between bands are smeared by 0.1 eV, and their lifetimes, which would smooth peaks and dips, are left out.", "A reflectance is a flat surface's at normal incidence, and the colour is that of its mirror reflection in daylight. They and ε are means over polarisations. The film is free-standing and has that mean ε, and the sunlight is AM1.5G. The sphere is far smaller than the wavelength, and a value for a range is a mean over photon energy. The dip is the lowest clear local minimum from 390 to 750 nm, and its place is only rough.", "The lowest plasmon is taken as the first energy at which ε₁ rises through zero with an ε₂ under 2, or under 5 if that zero is sharp. The strongest peak of energy loss can lie far higher. Over 8 eV ε₁ often grazes zero, so the plasmon can be many eV wide, and another zero could have counted. Its energy hasn't been tested against measurement."], "values": {"unscreened_plasma_energy_of_free_electrons_eV": 5.48, "least_unscreened_plasma_energy_over_polarisations_eV": 3.73, "polarisation_of_plasmon_and_onset": "across c", "lowest_plasmon_eV": 14.76, "interband_onset_eV": null, "reflectance_percent": {"450 nm": 64, "550 nm": 64, "633 nm": 61, "650 nm": 61}, "permittivity_at_633_nm": {"ε1": -0.04, "ε2": 32}, "dip_in_reflectance": {"wavelength_nm": 740, "reflectance_percent": 60}, "interband_ε2": {"0.5 eV": 49, "0.75 eV": 40, "1 eV": 38, "1.25 eV": 34, "1.5 eV": 31, "2 eV": 32, "3 eV": 17, "5 eV": 8.2}, "plasmonic_quality_−ε1/ε2_at_633_nm": 0.0, "colour_CIELAB": {"L*": 84, "a*": -2, "b*": -1, "C*": 2}, "sunlight_absorbed_by_an_opaque_piece_percent": 35, "daylight_through_a_10_nm_film_percent": 13, "width_of_hyperbolic_range_eV": 0.0, "absorption_of_a_small_sphere_in_water_um2_per_um3": {"400 to 700 nm": 10, "700 to 1350 nm": 4.2}, "mean_interband_ε2_from_800_to_2500_nm": 37}, "structure": {"cell": {"a": 4.108, "c": 10.596}, "sites": [["Sc", "2g", 0, 0, 0.3109], ["Ni", "1a", 0, 0, 0], ["Ga", "2e", 0, 0.5, 0.5], ["Ga", "2h", 0.5, 0.5, 0.3048], ["Ga", "4i", 0, 0.5, 0.1237]], "relaxed_in": "r²SCAN", "starting_structure": "a calculated one from the Materials Project"}, "ground_state": {"method": "r²SCAN", "program": "dft", "energy_above_hull_meV_per_atom": 0, "magnetic_order": "none"}, "notes_on_the_results": {"notes": ["The free electrons' plasma energy is 5.48 eV (6.2 across c and 3.7 along c). The plasmon is given for light polarised across c, where the crystal conducts best. That polarisation's ε₁ first rises through zero at 1.65 eV, but with an ε₂ of 27 that is too damped to count as a plasmon. The lowest zero that is sharp, or has little loss, is the plasmon at 14.76 eV.", "For light polarised across c, the ε₂ of the transitions between bands is already over 1 at 0.3 eV, the lowest energy that is looked at, so no onset is given. A clear window, in which it stays under 1 just above the plasmon, is looked for only where the plasmon lies under 5 eV.", "At 633 nm, by axis, ε is −1.3 + 32i across c and 2.5 + 33i along c.", "The absorption of a small sphere of it in water has no strong, clear peak between 0.5 and 5 eV, but rises to 58 μm² per μm³ by 5 eV. The sphere's plasmon needs ε₁ near −3.5 and a small ε₂.", "From 0.62 eV to 1.65 eV, ε₁ is negative for one polarisation and positive for another, and that is the widest of several such stretches. But to count as hyperbolic it has to be larger in size than ε₂ in both, and no such range is 0.05 eV wide. Within that stretch it comes nearest at 0.76 eV, where ε is −44 + 40i across c and 20 + 61i along c."]}, "run_times": {"this_property": ["r²SCAN single point with independent-particle optics (11 atoms, 324 k-points, 162-point k-mesh for the optics, 143 bands, k·p interpolation between the k-points): 2.2 min on 4 vCPUs (AMD EPYC)."]}}